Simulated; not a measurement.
{"formula": "Ba2NiOsO6", "space_group": "Fm-3m", "property": "Mössbauer parameters", "of": {"nucleus": "189Os"}, "method": {"name": "r²SCAN", "program": "dft", "known_error": "In our tests its isomer shifts missed 5 measured ones by 0.18 mm/s on average, of a range of 5.3."}, "notes": ["The parameters are for atoms at rest. They are calculated with harder PAW data than usual. Velocities are for the γ ray of 36.2 keV. They are calculated without the U, on the structure and in the magnetic order that r²SCAN+U gave.", "The hyperfine field rests on the calculated magnetic order, leaves out its orbital and dipolar parts, which can be as large, and isn't given as a value. It has hardly been tested at this nucleus, and may be several times off.", "The isomer shift is against a source of ¹⁸⁹Ir, from the density at the nucleus by a straight line that is fitted to the measured shifts of 5 sites. So few sites, none of them in an alloy, make the known error itself unsure, and three of them are complex ions, which we calculated in salts of our own choice.", "The values leave out spin–orbit coupling.", "The remaining notes are on the crystal's structure and ground state.", "The magnetic orders were compared without spin–orbit coupling, which is strong on Os, and can change which is lowest.", "r²SCAN+U can choose the wrong magnetic order, or give one to a crystal that really has none."], "caution": "The crystal's structure or ground state is in some doubt; see the notes after the results.", "structure": {"cell": {"a": 8.053}, "sites": [["Ba", "8c", 0.25, 0.25, 0.25], ["Ni", "4a", 0, 0, 0], ["Os", "4b", 0.5, 0.5, 0.5], ["O", "24e", 0.2601, 0, 0]], "relaxed_in": "r²SCAN+U (U = 2.4 eV on Ni)", "starting_structure": "a calculated one from the Open Quantum Materials Database"}, "values": {"sites": {"Os": {"isomer_shift_mm_per_s": -0.67, "quadrupole_coupling_mm_per_s": 0, "contact_hyperfine_field_T": null}}}, "ground_state": {"method": "r²SCAN+U", "program": "dft", "energy_above_hull_meV_per_atom": 0, "magnetic_order": "ferromagnetic"}, "notes_on_the_results": {"notes": ["At Os the calculation gives a contact hyperfine field of −34.9 T, counted as positive along the crystal's net spin moment.", "By Löwdin's projections, Os's d orbitals hold 5.65 electrons. These counts move charge from anions to cations, so they compare only between sites with like neighbours, and to about 0.03 electron.", "The remaining notes are on the crystal's structure and ground state.", "The Os ions lie on a symmetry axis and, by a rough count from the net moment, may have their d level partly filled. Uniform strains that split it led to no clearly lower state, but no run started from a Jahn–Teller distortion that alternates from ion to ion. So r²SCAN+U could have missed a gap that needs such a distortion, or an order of the orbitals or charges.", "The electrons with a U may settle in several states, and this is the lowest that a search found in this cell.", "The crystal comes out as a metal with its U, which suits insulators: a U favours moments, and an order of charges or orbitals that would open a gap can be missed."]}, "run_times": {"this_property": ["r²SCAN single point, 3 runs (10 atoms, spin-polarised): from 9 s (4×4×4 k-mesh) to 34 s (9×9×9 k-mesh) on 4 vCPUs (AMD EPYC), summing to 73 s.", "r²SCAN single point with electric field gradients (10 atoms, 15×15×15 k-mesh, spin-polarised, 800 eV cutoff): 68 s on 16 vCPUs (AMD EPYC).", "r²SCAN single point with electric field gradients (10 atoms, 11×11×11 k-mesh, spin-polarised, 800 eV cutoff): 89 s on 4 vCPUs (AMD EPYC).", "Together these used 29 vCPU-minutes."]}}